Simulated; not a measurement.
{"material": "amorphous NdTaO₄ on GaN", "family": "amorphous insulators on GaN and silicon carbide", "design": {"channel": "GaN", "host": "Ta", "guest": "Nd", "share": 0.5, "nitrogen": 0}, "what": "one cell of amorphous NdTaO₄", "formula": "Nd16Ta16O64", "method": "Quenched from the melt with the learned potential PET-MAD, which also gave the vibrations, and relaxed with its cell in r²SCAN (our DFT code). The gap with vibrations is from one snapshot, so its difference from the gap at rest is noisy. A gap is at Γ. It passes over one filled level for every 20 anions, and up to as many empty ones that are spread over fewer than ten atoms. The optical permittivity is from r²SCAN in VASP.", "check_against_measurements": {"summary": "Barriers for holes were compared with 18 photoemission values from three groups, mostly of simple oxides on GaN. A change of insulator within one group's values was 0.63 eV off, against 1.03 eV for predicting no change, but among the metal oxides alone it was hardly better than predicting no change. Barriers for electrons failed the same check (1.6 eV off, no better than no change), and oxynitrides, the interface's own dipole and the other properties are unchecked.", "properties": {"barrier for holes": {"bar": "missed, with an error in a change of 0.63 eV, where 0.5 was allowed and predicting no change gives 1.03", "least_change_taken_as_resolved": "0.65 eV"}}, "failed": {"barrier for electrons": "an error in a change of 1.63 eV, against a bar of 0.50 and 1.60 for predicting no change"}}, "known_limit": "Against 12 measured cases on GaN and SiC, ten of this method's conduction edges were within about 0.8 eV, as often high as low. MgO's was about 3 eV too low, and that of an oxide of Al and Ti 1.5 eV too high. So a change in the barrier for electrons between insulators was no better than predicting none. Where our DFT code holds a lanthanide's 4f shell in the core, it uses pslibrary's PAW files with an added f projector. That projector was set by agreement with VASP, so a repeat in VASP isn't wholly independent.", "caveats": ["The learned potential treated Nd as La. DFT has Nd with its 4f shell in the core, so the edges leave out any 4f levels.", "By our own rule, a cell is partly crystallised if its cations' strongest Bragg peak is over half a perfect crystal's. Glassy ones have 0.15 to 0.4 of it, and some lie between.", "The hybrid's gaps of these glasses can miss those of real films by about 2 eV either way. Silica's is 9.9 eV against a measured 8.9 (Afanas'ev and Stesmans, 2000), and MgO's barriers on GaN are 2.3 eV for holes and 0.1 for electrons, against a measured 1.2 and 2.8 (Supardan and colleagues, 2019)."], "quench_ps": 13.8, "partly_crystallised": false, "density_g_cm3": 7.441, "optical_permittivity_zz": 4.04, "gap_ev": {"r2scan": 4.307, "hse06": 5.375, "dielectric_dependent_pbe0": 6.119, "dielectric_dependent_pbe0_with_vibrations": 5.947}, "cations": {"Nd": {"anions_around": 7.625, "median_bond_angstrom": 2.463}, "Ta": {"anions_around": 5.625, "median_bond_angstrom": 1.952}}, "largest_force_left_ev_angstrom": 0.018, "structure_from_learned_potential": {"lattice_angstrom": [[11.45, 0.0, 0.0], [0.0, 11.45, 0.0], [0.0, 0.0, 11.45]], "sites_fractional": [["O", 0.1076, 0.4983, 0.9951], ["Nd", 0.7155, 0.5051, 0.1922], ["O", 0.3165, 0.5555, 0.661], ["O", 0.4736, 0.4175, 0.9214], ["Ta", 0.3366, 0.4337, 0.5568], ["O", 0.531, 0.1804, 0.8132], ["O", 0.5365, 0.9187, 0.2591], ["Ta", 0.5745, 0.762, 0.2668], ["O", 0.277, 0.2879, 0.4899], ["O", 0.1322, 0.1501, 0.6027], ["O", 0.833, 0.9808, 0.2511], ["O", 0.5055, 0.4622, 0.1806], ["O", 0.9394, 0.3606, 0.8519], ["O", 0.8815, 0.0716, 0.5883], ["Nd", 0.4563, 0.0419, 0.9635], ["Nd", 0.952, 0.775, 0.2728], ["O", 0.9035, 0.1994, 0.3664], ["O", 0.741, 0.7324, 0.2878], ["Ta", 0.7993, 0.3293, 0.9638], ["O", 0.8981, 0.62, 0.1573], ["O", 0.0354, 0.0143, 0.3505], ["O", 0.5469, 0.8418, 0.9006], ["Ta", 0.8055, 0.3305, 0.4191], ["Ta", 0.1831, 0.0649, 0.746], ["Nd", 0.6525, 0.1158, 0.6282], ["O", 0.9757, 0.3769, 0.4842], ["O", 0.5411, 0.6778, 0.7375], ["O", 0.0789, 0.15, 0.8356], ["O", 0.5912, 0.6779, 0.1207], ["O", 0.9444, 0.632, 0.8494], ["O", 0.2791, 0.0799, 0.3827], ["O", 0.0494, 0.4696, 0.6933], ["Ta", 0.8853, 0.5047, 0.7785], ["Nd", 0.4285, 0.7112, 0.5603], ["O", 0.5764, 0.7154, 0.4306], ["Ta", 0.0316, 0.5235, 0.1373], ["O", 0.7623, 0.7565, 0.7012], ["O", 0.3088, 0.3802, 0.1241], ["Ta", 0.4102, 0.3005, 0.8104], ["Ta", 0.3213, 0.1258, 0.5333], ["O", 0.1282, 0.8727, 0.1263], ["O", 0.8552, 0.5361, 0.6199], ["O", 0.8835, 0.4111, 0.0781], ["O", 0.4214, 0.5116, 0.4474], ["Ta", 0.7736, 0.062, 0.9238], ["O", 0.2764, 0.976, 0.6046], ["O", 0.4049, 0.7184, 0.2729], ["O", 0.3046, 0.6971, 0.972], ["Ta", 0.4639, 0.3378, 0.08], ["Nd", 0.1772, 0.5899, 0.816], ["Ta", 0.8786, 0.0186, 0.4275], ["O", 0.5452, 0.8977, 0.6309], ["O", 0.1848, 0.5013, 0.473], ["Ta", 0.6187, 0.8254, 0.752], ["O", 0.8827, 0.8559, 0.4581], ["Nd", 0.1107, 0.2263, 0.3491], ["Ta", 0.1747, 0.8232, 0.6055], ["O", 0.4785, 0.129, 0.5231], ["Nd", 0.6582, 0.0993, 0.2419], ["O", 0.3513, 0.9123, 0.0819], ["Nd", 0.1621, 0.295, 0.9912], ["Nd", 0.9621, 0.2385, 0.6707], ["O", 0.3567, 0.2246, 0.9604], ["O", 0.1028, 0.7853, 0.8929], ["Ta", 0.2218, 0.8416, 0.9904], ["Nd", 0.7685, 0.6813, 0.4962], ["O", 0.1302, 0.6357, 0.2067], ["Nd", 0.3003, 0.9038, 0.2761], ["Nd", 0.9297, 0.8316, 0.7906], ["Nd", 0.4986, 0.642, 0.9449], ["O", 0.1274, 0.1717, 0.1541], ["O", 0.4478, 0.3551, 0.6528], ["O", 0.8983, 0.9595, 0.9527], ["O", 0.0795, 0.4025, 0.2327], ["Nd", 0.9886, 0.04, 0.1355], ["O", 0.7237, 0.971, 0.7889], ["O", 0.2512, 0.9724, 0.8806], ["Ta", 0.0329, 0.5286, 0.5302], ["O", 0.7569, 0.2891, 0.5672], ["O", 0.2792, 0.769, 0.7091], ["O", 0.3203, 0.1605, 0.7252], ["O", 0.0678, 0.6951, 0.6263], ["Nd", 0.3094, 0.5362, 0.2636], ["O", 0.7465, 0.4683, 0.8629], ["O", 0.6564, 0.3406, 0.043], ["O", 0.2437, 0.791, 0.4602], ["O", 0.077, 0.9351, 0.6937], ["O", 0.8487, 0.1762, 0.0364], ["O", 0.2582, 0.377, 0.8177], ["O", 0.9679, 0.6308, 0.4214], ["O", 0.4929, 0.1883, 0.1398], ["O", 0.655, 0.0361, 0.0276], ["O", 0.6982, 0.2982, 0.3007], ["O", 0.7785, 0.2013, 0.8276], ["O", 0.7127, 0.0597, 0.434], ["O", 0.7803, 0.4914, 0.3859]]}, "structure_after_r2scan": {"lattice_angstrom": [[11.766, 0.583, 0.285], [0.583, 10.97, 0.152], [0.285, 0.152, 10.804]], "sites_fractional": [["O", 0.0832, 0.4842, 0.9791], ["Nd", 0.6674, 0.4963, 0.2253], ["O", 0.3047, 0.4545, 0.7269], ["O", 0.4388, 0.4216, 0.9249], ["Ta", 0.3417, 0.4086, 0.5651], ["O", 0.5237, 0.1559, 0.8305], ["O", 0.491, 0.9547, 0.2183], ["Ta", 0.5632, 0.7897, 0.2518], ["O", 0.3174, 0.2595, 0.4931], ["O", 0.1293, 0.1827, 0.6141], ["O", 0.9008, 0.981, 0.267], ["O", 0.4598, 0.5149, 0.1608], ["O", 0.8866, 0.4011, 0.8445], ["O", 0.9142, 0.0605, 0.6288], ["Nd", 0.4537, 0.0113, 0.0051], ["Nd", 0.0068, 0.783, 0.2807], ["O", 0.9541, 0.184, 0.3791], ["O", 0.6868, 0.8586, 0.3157], ["Ta", 0.7668, 0.3572, 0.9707], ["O", 0.8936, 0.6607, 0.1779], ["O", 0.0805, 0.949, 0.4344], ["O", 0.5371, 0.8471, 0.8945], ["Ta", 0.8306, 0.3163, 0.4097], ["Ta", 0.1884, 0.093, 0.7485], ["Nd", 0.6444, 0.1545, 0.6294], ["O", 0.9879, 0.37, 0.4903], ["O", 0.5463, 0.6767, 0.7277], ["O", 0.0679, 0.1555, 0.8656], ["O", 0.6073, 0.6938, 0.1155], ["O", 0.9366, 0.6601, 0.8571], ["O", 0.2911, 0.0991, 0.3479], ["O", 0.06, 0.4665, 0.7025], ["Ta", 0.8377, 0.5678, 0.7895], ["Nd", 0.4529, 0.7192, 0.5363], ["O", 0.6085, 0.6542, 0.3777], ["Ta", 0.0003, 0.5287, 0.1304], ["O", 0.7681, 0.7391, 0.7163], ["O", 0.2873, 0.3744, 0.1884], ["Ta", 0.4132, 0.2912, 0.8206], ["Ta", 0.3732, 0.0808, 0.4954], ["O", 0.1247, 0.8821, 0.1234], ["O", 0.8626, 0.5431, 0.617], ["O", 0.8365, 0.4429, 0.0875], ["O", 0.4168, 0.5165, 0.4658], ["Ta", 0.7463, 0.0758, 0.9156], ["O", 0.3254, 0.9083, 0.4942], ["O", 0.4129, 0.7463, 0.3162], ["O", 0.2966, 0.6803, 0.9295], ["Ta", 0.4408, 0.3466, 0.1142], ["Nd", 0.1527, 0.6081, 0.8081], ["Ta", 0.9123, 0.0164, 0.4552], ["O", 0.5667, 0.8809, 0.5922], ["O", 0.1938, 0.4753, 0.4741], ["Ta", 0.6183, 0.823, 0.7416], ["O", 0.8792, 0.8555, 0.497], ["Nd", 0.1417, 0.2533, 0.3574], ["Ta", 0.1739, 0.8216, 0.5514], ["O", 0.525, 0.0988, 0.4645], ["Nd", 0.6517, 0.0785, 0.2763], ["O", 0.3537, 0.8444, 0.0805], ["Nd", 0.176, 0.2887, 0.0213], ["Nd", 0.9494, 0.2618, 0.6914], ["O", 0.3779, 0.2237, 0.0104], ["O", 0.0967, 0.8091, 0.8804], ["Ta", 0.2214, 0.8373, 0.9762], ["Nd", 0.7778, 0.6889, 0.4682], ["O", 0.1213, 0.6136, 0.1843], ["Nd", 0.2742, 0.9149, 0.272], ["Nd", 0.9364, 0.8657, 0.7473], ["Nd", 0.4959, 0.6324, 0.9506], ["O", 0.1357, 0.1468, 0.1621], ["O", 0.4757, 0.3129, 0.6476], ["O", 0.8843, 0.9791, 0.9296], ["O", 0.0337, 0.384, 0.2188], ["Nd", 0.9837, 0.0628, 0.097], ["O", 0.7075, 0.9809, 0.7747], ["O", 0.265, 0.9815, 0.8946], ["Ta", 0.035, 0.5193, 0.5386], ["O", 0.773, 0.3002, 0.5719], ["O", 0.2798, 0.7107, 0.6353], ["O", 0.3453, 0.0732, 0.6687], ["O", 0.0616, 0.7168, 0.6212], ["Nd", 0.2941, 0.5744, 0.2867], ["O", 0.701, 0.5347, 0.884], ["O", 0.6216, 0.3682, 0.051], ["O", 0.1916, 0.7461, 0.3866], ["O", 0.1374, 0.943, 0.6811], ["O", 0.8203, 0.1943, 0.0345], ["O", 0.2655, 0.2386, 0.8189], ["O", 0.9704, 0.628, 0.4184], ["O", 0.5074, 0.2375, 0.222], ["O", 0.6467, 0.0429, 0.0462], ["O", 0.722, 0.2872, 0.2983], ["O", 0.7452, 0.2287, 0.8214], ["O", 0.7564, 0.0897, 0.4535], ["O", 0.8008, 0.4849, 0.3758]]}, "run_times": ["r²SCAN and HSE06 on the channel's crystal in our DFT code (4 atoms): 11 s on 16 vCPUs (Intel Xeon).", "melt, quench and vibrations of the glass with PET-MAD, 6 runs (96 atoms): 1,132 to 1,671 s each on 4 vCPUs (AMD EPYC, Intel Xeon).", "r²SCAN relaxation of the glass in our DFT code, 6 runs (96 atoms): 250 to 911 s each on 16 vCPUs (AMD EPYC, Intel Xeon).", "levels of the glass in our DFT code, once with HSE06 and twice with dielectric-dependent PBE0, 6 runs (96 atoms): 304 to 389 s each on 16 vCPUs (Intel Xeon).", "melt and quench of the insulator on the channel with PET-MAD, 10 runs (279 atoms): 977 to 1,792 s each on 16 vCPUs (AMD EPYC).", "r²SCAN relaxation of the stack in our DFT code, 10 runs (369 atoms): 523 to 951 s each on 16 vCPUs (AMD EPYC, Intel Xeon)."]}